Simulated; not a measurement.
{"formula": "KAcRhO3", "space_group": "C2/m", "property": "altermagnetism and spin splitting", "method": {"name": "r²SCAN", "program": "dft", "known_error": "Its classing of a given order agreed with a second analysis for all 137 antiferromagnets in our tests, so it is as sure as the calculated order and structure."}, "notes": ["These values belong to the calculated collinear order, which may well not be the real one, and another order would have others.", "In the calculated order, spins are opposed in all of the Rh–Rh pairs at 3.51 Å and in none at 3.92 Å. The real crystal's pattern can be another.", "The values leave out spin–orbit coupling.", "The remaining notes are on the crystal's structure and ground state.", "Without a U, r²SCAN can turn an insulating oxide or halide with moments into a metal.", "The magnetic orders were compared without spin–orbit coupling, which is strong on Rh, and can change which is lowest.", "r²SCAN can give a metal moments that are too large, or that the real one lacks, and can choose the wrong order."], "structure": {"cell": {"a": 13.859, "b": 3.921, "c": 7.72, "beta": 106.54}, "sites": [["K", "4i", 0.139, 0, 0.0638], ["Rh", "4i", 0.4939, 0, 0.7241], ["Ac", "4i", 0.1514, 0, 0.5884], ["O", "4i", 0.0068, 0, 0.2806], ["O", "4i", 0.336, 0, 0.6353], ["O", "4i", 0.3508, 0, 0.206]], "relaxed_in": "r²SCAN", "starting_structure": "a calculated one from the Alexandria database"}, "values": {"is_altermagnet": false, "largest_spin_moment_within_a_sphere_μB": 0.57}, "ground_state": {"method": "r²SCAN", "program": "dft", "energy_above_hull_meV_per_atom": 52, "magnetic_order": "antiferromagnetic"}, "notes_on_the_results": {"notes": ["It isn't an altermagnet, since a translation takes one spin's atoms to the other's, which makes the two spins' bands the same at every k-point. None of the orders that were searched is one.", "The remaining notes are on the crystal's structure and ground state.", "Spin–orbit coupling takes the ground state's density of states at the Fermi level from 0.13 to 0.16 per eV per atom."]}}